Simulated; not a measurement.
{"formula": "CuAl5Se8", "space_group": "F-43m", "property": "Bader charges", "method": {"name": "r²SCAN, with Bader's analysis of the density", "program": "our DFT code", "known_error": "In our tests on over 100 crystals, our DFT code's and VASP's mean charges of an element differed by 0.01 e in the median, and by about 0.3 e at most, in perchlorates, where our DFT code's match a calculation with all the electrons."}, "notes": ["Sites are numbered by element in the order of the structure's list, and are given only where an element's atoms differ by 0.05 e or more.", "A Bader charge is not an oxidation state: in a salt it's usually smaller, and in an alloy it also counts how the atoms share the space.", "Our own script averages the atoms' charges, and gives any maximum of the density on a bond between two like atoms of a non-metal or metalloid to those atoms.", "The remaining notes are on the crystal's structure and ground state.", "r²SCAN puts Cu's and Ag's filled d levels too high, so such a compound's gap is typically 0.6 to 1.1 eV too narrow, and can close."], "caution": "The crystal's structure or ground state is in some doubt; see the notes after the results.", "structure": {"cell": {"a": 10.544}, "sites": [["Cu", "4a", 0, 0, 0], ["Al", "4c", 0.25, 0.25, 0.25], ["Al", "16e", 0.632, 0.632, 0.632], ["Se", "16e", 0.3834, 0.3834, 0.3834], ["Se", "16e", 0.8688, 0.8688, 0.8688]], "relaxed_in": "r²SCAN", "starting_structure": "a calculated one from the Materials Project"}, "values": {"mean_charges_e": {"Cu": 0.44, "Al": 2.23, "Se": -1.45}, "charges_of_unlike_sites_e": {"Se1": -1.49, "Se2": -1.41}, "mean_basin_volumes_Å3": {"Cu": 15.4, "Al": 5.8, "Se": 31.1}}, "ground_state": {"method": "r²SCAN", "program": "our DFT code", "energy_above_hull_meV_per_atom": 30, "magnetic_order": "none"}, "notes_on_the_results": {"notes": ["The remaining notes are on the crystal's structure and ground state.", "The crystal lies 30 meV per atom above another structure of this formula, one built by analogy with a form of CuIn₅Te₈, in space group C2."]}, "run_times": {"this_property": ["Our DFT code, r²SCAN single point with Bader charges (14 atoms, 5×5×5 k-mesh): 20 s on 4 vCPUs (AMD EPYC)."]}}